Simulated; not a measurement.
{"formula": "Zr3Al", "space_group": "Pm-3m", "property": "relaxed structure and ground state", "method": {"name": "RPBE", "program": "dft", "in_general": "The crystal is relaxed with density functional theory in a plane-wave PAW code, using RPBE, a GGA functional, with spin. DFT starts from a learned potential's guess (PET-MAD or PET-OMat) where that lies near the starting structure, and from the starting structure too where the guess goes far. A few collinear magnetic orders are tried wherever a moment survives, and the relaxation keeps the starting symmetry unless such an order lowers it. All this is at 0 K, for perfectly ordered crystals, without zero-point energy, spin–orbit coupling, a Hubbard U or long-range dispersion forces."}, "structure": {"cell": {"a": 4.413}, "sites": [["Zr", "3c", 0, 0.5, 0.5], ["Al", "1a", 0, 0, 0]], "relaxed_in": "RPBE", "starting_structure": "a calculated one from the Materials Project", "before_relaxation": {"space_group": "Pm-3m", "cell": {"a": 4.377}, "sites": [["Zr", "3c", 0, 0.5, 0.5], ["Al", "1a", 0, 0, 0]]}}, "values": {"volume_Å3_per_atom": 21.48, "density_g_per_cm3": 5.81, "formation_energy_eV_per_atom": -0.292, "band_gap_eV": 0.0, "magnetic_order": "none"}, "notes_on_the_results": {"notes": ["Relaxed Zr₃Al: space group Pm-3m, 4 atoms in the primitive cell, 21.48 Å³ per atom, 5.81 g/cm³", "Neighbours: Zr has 8 Zr at 3.12 Å and 4 Al at 3.12 Å [cuboctahedron]. Al has 12 Zr at 3.12 Å [cuboctahedron].", "Formation energy: −0.292 eV per atom, from hcp Zr (space group P6_3/mmc) and fcc Al (space group Fm-3m).", "Magnetism: no moments. No lower state came from starting with parallel spins.", "Band gap (RPBE): none, so it is a metal. The density of states at the Fermi level, averaged over about 0.1 eV, is 0.74 per eV per atom."]}, "run_times": {"this_calculation": ["RPBE single point, 4 runs (4 atoms): from 3 s (500 k-points, light settings) to 5 s (500 k-points, spin-polarised, light settings) on 4 vCPUs, summing to 16 s.", "RPBE relaxation, 2 runs (4 atoms, 4 steps): 7 s (500 k-points) and 8 s (2,916 k-points) on 4 vCPUs.", "RPBE single point with band energies (4 atoms, 500 k-points, bands at 118 k-points): 6 s on 4 vCPUs (Intel Xeon).", "Together these used 2.5 vCPU-minutes."]}}